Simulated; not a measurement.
{"formula": "Nb2CuAs", "space_group": "P2_1/m", "property": "plasma frequency and Fermi velocity", "method": {"name": "r²SCAN", "program": "The DFT code and BoltzTraP2 26.3.1", "known_error": "In our tests on 28 metals, its plasma frequencies missed the measured ones by 13% in the median and were mostly too high, most of all in the magnets Fe and FeSn, at 1.7 and 2.6 times the measured."}, "notes": ["The sums over the Fermi surface are at 300 K, without spin–orbit coupling. The plasma frequency is Drude's, unscreened. All electrons are taken to have one mean free path λ, which isn't calculated. Correlations that make electrons heavier are left out."], "caution": "Some of these results are doubtful; see the notes after them.", "structure": {"cell": {"a": 5.171, "b": 3.658, "c": 7.023, "beta": 109.34}, "sites": [["Nb", "2e", 0.1855, 0.25, 0.4236], ["Nb", "2e", 0.1871, 0.25, 0.9235], ["Cu", "2e", 0.6559, 0.25, 0.7875], ["As", "2e", 0.6433, 0.25, 0.2844]], "relaxed_in": "r²SCAN", "starting_structure": "a calculated one from the Alexandria database"}, "values": {"plasma_frequency_eV": 2.26, "rms_fermi_velocity_1e5_m_per_s": 3.13, "resistivity_times_mean_free_path_1e-16_ohm_m2": 34.8, "lowest_plasma_frequency_eV": 1.95, "highest_plasma_frequency_eV": 2.44, "resistivity_times_mean_free_path_along_best_axis_1e-16_ohm_m2": 29.6, "resistivity_times_mean_free_path_along_worst_axis_1e-16_ohm_m2": 43.0}, "ground_state": {"method": "r²SCAN", "program": "dft", "energy_above_hull_meV_per_atom": 78, "magnetic_order": "none"}, "notes_on_the_results": {"notes": ["The plasma frequency is 2.44 eV at 2° from the normal to the bc plane, 2.36 along b and 1.95 at 2° from c, with a root mean square of 2.26. On their own k-mesh, these sums have 0.31 states per eV and atom at the Fermi level.", "The resistivity times λ is 29.6 × 10⁻¹⁶ Ω m² along b, 34.3 normal to the bc plane and 43.0 along c, with a harmonic mean of 34.8.", "A check of the slopes at some points suggests that the interpolation makes the plasma frequency about 4% too low."]}, "run_times": {"this_property": ["r²SCAN single point with band energies, 16 runs (8 atoms, 336 k-points): from 11 s (bands at 162 k-points) to 24 s (bands at 1,488 k-points) on 16 vCPUs, summing to 4.6 min.", "BoltzTraP2, band interpolation and Boltzmann transport, 3 runs (8 atoms, 6 bands): from 4 s (445 irreducible k-points) to 7 s (1,206 irreducible k-points) on 4 vCPUs (AMD EPYC), summing to 16 s.", "BoltzTraP2, band interpolation and Boltzmann transport, 2 runs (8 atoms, 6 bands): 25 s (3,289 irreducible k-points) and 3.2 min (8,928 irreducible k-points) on 32 vCPUs (Intel Xeon).", "Together these used 3.2 vCPU-hours."]}}